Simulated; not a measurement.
{"formula": "NiSn", "space_group": "P6/mmm", "property": "Bader charges", "method": {"name": "r²SCAN, with Bader's analysis of the density", "program": "our DFT code", "known_error": "In our tests on over 100 crystals, our DFT code's and VASP's mean charges of an element differed by 0.01 e in the median, and by about 0.3 e at most, in perchlorates, where our DFT code's match a calculation with all the electrons."}, "notes": ["Sites are numbered by element in the order of the structure's list, and are given only where an element's atoms differ by 0.05 e or more.", "A Bader charge is not an oxidation state: in a salt it's usually smaller, and in an alloy it also counts how the atoms share the space.", "Our own script averages the atoms' charges, and gives any maximum of the density on a bond between two like atoms of a non-metal or metalloid to those atoms.", "Electrons between the atoms, as in an electride, count as an atom's unless the density has a maximum there.", "The values leave out spin–orbit coupling."], "values": {"mean_charges_e": {"Ni": -0.32, "Sn": 0.32}, "charges_of_unlike_sites_e": {"Sn1": 0.36, "Sn2": 0.3}, "mean_basin_volumes_Å3": {"Ni": 12.9, "Sn": 21.1}}, "structure": {"cell": {"a": 5.256, "c": 4.274}, "sites": [["Ni", "3f", 0.5, 0, 0], ["Sn", "1a", 0, 0, 0], ["Sn", "2d", "1/3", "2/3", 0.5]], "relaxed_in": "r²SCAN", "starting_structure": "a calculated one from the Alexandria database"}, "ground_state": {"method": "r²SCAN", "program": "our DFT code", "energy_above_hull_meV_per_atom": 38, "magnetic_order": "none"}, "notes_on_the_results": {"notes": ["The remaining notes are on the crystal's structure and ground state.", "The crystal lies 38 meV per atom above another structure of this formula, in space group P6_3/mmc."]}, "run_times": {"this_property": ["Our DFT code, r²SCAN single point with Bader charges (6 atoms, 1,200 k-points): 32 s on 4 vCPUs (Intel Xeon)."]}}